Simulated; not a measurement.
{"formula": "GdSi", "space_group": "Pnma", "property": "relaxed structure and ground state", "method": {"name": "B3LYP", "program": "dft", "in_general": "The crystal is relaxed with density functional theory in a plane-wave PAW code, using B3LYP, a hybrid functional that was fitted to molecules, with a fifth of exact exchange, with spin. DFT starts from a learned potential's guess (PET-MAD or PET-OMat) where that lies near the starting structure, and from the starting structure too where the guess goes far. A few collinear magnetic orders are tried wherever a moment survives, and the relaxation keeps the starting symmetry unless such an order lowers it. All this is at 0 K, for perfectly ordered crystals, without zero-point energy, spin–orbit coupling, a Hubbard U or long-range dispersion forces. Here r²SCAN relaxes each crystal first and searches its magnetic orders. B3LYP then relaxes it again on a coarser k-mesh, and its energy is corrected to the usual mesh by the change that r²SCAN shows between the two. In HSE06, where we tested it, that leaves an error of about 2 meV per atom in an insulator, and up to 20 in a metal. Where both functionals give a crystal no moments and a gap of over 0.15 eV, and r²SCAN shows that the coarser mesh displaces its structure, that is corrected in the same way."}, "notes": ["B3LYP began from r²SCAN's result, and ran on a coarser k-mesh. Its energy is corrected to the usual mesh by the change that r²SCAN shows between the two, which in a metal leaves it uncertain by 5 to 20 meV per atom."], "structure": {"cell": {"a": 8.09, "b": 3.908, "c": 5.819}, "sites": [["Gd", "4c", 0.18, 0.25, 0.1138], ["Si", "4c", 0.0367, 0.25, 0.6267]], "relaxed_in": "B3LYP", "starting_structure": "a measured one from the Crystallography Open Database", "before_relaxation": {"space_group": "Pnma", "cell": {"a": 7.973, "b": 3.858, "c": 5.753}, "sites": [["Gd", "4c", 0.1791, 0.25, 0.1143], ["Si", "4c", 0.0371, 0.25, 0.6269]]}}, "values": {"volume_Å3_per_atom": 22.99, "density_g_per_cm3": 6.69, "formation_energy_eV_per_atom": -0.709, "band_gap_eV": 0.0, "magnetic_order": "antiferromagnetic", "net_spin_moment_μB_per_formula_unit": 0.0, "largest_atomic_spin_moment_μB": 7.14}, "measured": ["Measured at an unlisted temperature: a = 7.973 Å, b = 3.858 Å and c = 5.753 Å (Nagaki and Simon, Acta Crystallographica C, 1990; COD 9007791). The relaxed volume is 4.0% larger. In the measured cell, the relaxed fractional coordinates put every atom within 0.01 Å of its measured place."], "notes_on_the_results": {"notes": ["Relaxed GdSi: space group Pnma, 8 atoms in the primitive cell, 22.99 Å³ per atom, 6.69 g/cm³", "Neighbours: Gd has 7 Si at 3.01 to 3.21 Å and 6 Gd (4 at 3.68 and 2 at 3.75 Å). Si has 2 Si at 2.52 Å (102° apart) and 7 Gd at 3.01 to 3.21 Å.", "Formation energy: −0.709 eV per atom, from ferromagnetic hcp Gd (space group P6_3/mmc) and Si (space group Fd-3m).", "Magnetism: antiferromagnetic, with no net moment. Spins are opposed in half of the Gd–Gd pairs at 3.68 Å and in none at 3.75 Å. The moments within atomic spheres, whose radii are about 0.4 of each atom's shortest bond and so grow with it, are Gd ±7.13 μB. r²SCAN searched the magnetic orders from 13 collinear starts, and its best with opposed spins was then relaxed in B3LYP, as were parallel spins. In B3LYP it lies 2.4 meV per Gd below them, give or take 40 on these k-meshes, which is too little to rank them. In r²SCAN itself, the best order with opposed spins lies 2.1 meV per Gd below parallel spins.", "This order strains the crystal by up to 0.3% and shifts atoms by up to 0.01 Å, which is averaged out in the structure above.", "r²SCAN had relaxed the crystal to 22.29 Å³ per atom.", "Band gap (B3LYP): none, so it is a metal."]}, "run_times": {"this_calculation": ["r²SCAN single point, 10 runs (8 atoms, spin-polarised): from 9 s (180 k-points, light settings) to 34 s (200 k-points, light settings) on 4 vCPUs, summing to 2.5 min.", "r²SCAN single point, 17 runs (spin-polarised): from 7 s (16 atoms, 90 k-points, light settings) to 24 s (16 atoms, 240 k-points) on 16 vCPUs, summing to 3.9 min.", "r²SCAN relaxation, 4 runs (spin-polarised): from 11 s (8 atoms, 210 k-points, 5 steps) to 27 s (16 atoms, 120 k-points, 6 steps) on 16 vCPUs (AMD EPYC), summing to 77 s.", "B3LYP single point, 2 runs (16 atoms, 63 k-points, spin-polarised): 5.1 to 6.3 min each on 32 vCPUs (AMD EPYC).", "B3LYP single point, 2 runs (8 atoms, 126 k-points, spin-polarised): 4.0 to 7.5 min each on 16 vCPUs (AMD EPYC).", "PBEsol+U single point, 4 runs (spin-polarised): from 6 s (8 atoms, 18 k-points) to 10 s (16 atoms, 12 k-points) on 4 vCPUs (Intel Xeon), summing to 30 s.", "PBEsol+U search for the lowest filling of the orbitals, 2 runs (spin-polarised, light settings): 17 s (8 atoms, 18 k-points) and 62 s (16 atoms, 12 k-points) on 4 vCPUs (Intel Xeon).", "B3LYP relaxation (8 atoms, 126 k-points, spin-polarised, 7 steps): 18 min on 16 vCPUs (AMD EPYC).", "B3LYP relaxation (16 atoms, 63 k-points, spin-polarised, 6 steps): 48 min on 32 vCPUs (Intel Xeon).", "Together these used 41 vCPU-hours."]}}